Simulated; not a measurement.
{"formula": "K4PoSe", "space_group": "P4/mmm", "property": "orbital make-up of the electronic states", "method": {"name": "r²SCAN+rVV10, with Löwdin's projections of the states", "program": "our DFT code", "known_error": "In our tests on 61 crystals, our DFT code and VASP agreed within 0.05 eV on a centre and 1 point on a share nine times in ten, but another choice of orbitals often changes a share by 10 to 60% of itself, and typically moves a centre by 0.1 eV, or by 0.3 for an early metal's d and 0.7 for a metal's p."}, "notes": ["Our DFT code projects the states on free atoms' orbitals, made orthogonal by Löwdin's method, and our own script averages over energy, so counts and shares are approximate.", "A shell's centre is the mean energy of the middle 80% of its filled states, over all its element's atoms, and its marks are the means around their 10% and 90% points. Its count includes its share of the bonds, so a formally empty shell has one too.", "Energies are from the valence-band top, and states are counted down to −17 eV. A shell may have gaps between its marks, so its centre is a mean and needn't be a level. Weight in a distant band can pull a mark far out, and the centre too.", "The shares of the highest filled and the lowest empty state are means over any states that are degenerate with them. Those within 0.3 eV can differ, since a flatter band nearby can outweigh that state.", "These states are calculated without spin–orbit coupling, which would split Po 6p and Se 4p.", "The remaining notes are on the crystal's structure and ground state.", "Nearly all the compounds of Po from which the hull is built are copies of like elements' compounds, so a missing competing phase is likelier than usual.", "Without spin–orbit coupling, the gap in r²SCAN+rVV10 of a compound of Pb, Bi or Po can be far wider than the real one, as it is in PbTe and Bi₂Te₃.", "With spin–orbit coupling a gap in r²SCAN+rVV10 is usually too narrow, so it needn't be nearer the real one than the gap without."], "caution": "Some of these results are doubtful; see the notes after them.", "values": {"filled_shells": {"K 3p": {"electrons_per_atom": 6.0, "centre_eV": -13.62, "lower_mark_eV": -13.7, "upper_mark_eV": -13.5}, "Po 6p": {"electrons_per_atom": 5.3, "centre_eV": -0.34, "lower_mark_eV": -0.8, "upper_mark_eV": -0.1}, "Se 4p": {"electrons_per_atom": 5.4, "centre_eV": -0.53, "lower_mark_eV": -0.9, "upper_mark_eV": -0.3}}, "shares_within_0.3_eV_of_the_valence_band_top_percent": {"Po 6p": 70, "Se 4p": 25, "the rest": 4}, "shares_within_0.3_eV_of_the_conduction_band_bottom_percent": {"Po 6p": 3, "Se 4p": 2, "the rest": 95}, "shares_of_the_highest_filled_state_percent": {"Po 6p": 97, "the rest": 3}, "shares_of_the_lowest_empty_state_percent": {"the rest": 100}}, "structure": {"cell": {"a": 5.609, "c": 8.012}, "sites": [["K", "4i", 0, 0.5, 0.2668], ["Po", "1a", 0, 0, 0], ["Se", "1d", 0.5, 0.5, 0.5]], "relaxed_in": "r²SCAN+rVV10", "starting_structure": "a guess, made by putting other elements into another crystal's structure, with its cell estimated from like compounds, by learned potentials and a fit to DFT's volumes"}, "ground_state": {"method": "r²SCAN+rVV10", "program": "our DFT code", "energy_above_hull_meV_per_atom": 17, "magnetic_order": "none"}, "notes_on_the_results": {"notes": ["The highest energy at which K 3p holds most of the states is −13.44 eV, and the next band begins 2.55 eV above that.", "The rest of the states lies in shells that aren't named, such as most elements' outer s, or in no orbital, as between the atoms. At the conduction-band bottom it is so large that the named shells are a poor description. Most metals' empty p shells aren't projected on, so their neighbours' counts and shares take in part of that weight."]}, "run_times": {"this_property": ["Our DFT code, r²SCAN+rVV10 single point with density of states (6 atoms, 75 k-points, 700-point k-mesh for the density of states): 11 s on 16 vCPUs (Intel Xeon)."]}}